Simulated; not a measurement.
{"formula": "RbOsIrP2", "space_group": "I-4m2", "property": "optical response and colour of a metal", "method": {"name": "r²SCAN", "program": "dft", "known_error": "In our tests on 21 metals, its reflectance near 633 nm missed the measured one by 4 percentage points in the median, but by 19 to 28 in copper, TiN and AuAl₂, and in an earlier test by 38 in VN."}, "notes": ["The spectrum is that of independent particles, without local fields or spin–orbit coupling. The free electrons' damping isn't calculated, but taken as 0.1 eV. The transitions between bands are smeared by 0.1 eV, and their lifetimes, which would smooth peaks and dips, are left out.", "A reflectance is a flat surface's at normal incidence, and the colour is that of its mirror reflection in daylight. They and ε are means over polarisations. The film is free-standing and has that mean ε, and the sunlight is AM1.5G. The sphere is far smaller than the wavelength, and a value for a range is a mean over photon energy.", "The lowest plasmon is taken as the first energy at which ε₁ rises through zero with an ε₂ under 2, or under 5 if that zero is sharp. The strongest peak of energy loss can lie far higher."], "structure": {"cell": {"a": 3.973, "c": 13.63}, "sites": [["Rb", "2a", 0, 0, 0], ["Os", "2c", 0, 0.5, 0.25], ["Ir", "2d", 0, 0.5, 0.75], ["P", "4e", 0, 0, 0.3398]], "relaxed_in": "r²SCAN", "starting_structure": "a calculated one from the Open Quantum Materials Database"}, "values": {"unscreened_plasma_energy_of_free_electrons_eV": 2.91, "least_unscreened_plasma_energy_over_polarisations_eV": 0.78, "polarisation_of_plasmon_and_onset": "across c", "lowest_plasmon_eV": 0.89, "interband_onset_eV": null, "width_of_clear_window_above_plasmon_eV": 0.0, "reflectance_percent": {"450 nm": 42, "550 nm": 38, "633 nm": 39, "650 nm": 38}, "permittivity_at_633_nm": {"ε1": 12, "ε2": 10}, "interband_ε2": {"0.5 eV": 4.5, "0.75 eV": 1.3, "1 eV": 2.6, "1.25 eV": 4.2, "1.5 eV": 5.1, "2 eV": 10, "3 eV": 12, "5 eV": 4.9}, "colour_CIELAB": {"L*": 68, "a*": 2, "b*": -3, "C*": 4}, "sunlight_absorbed_by_an_opaque_piece_percent": 63, "daylight_through_a_10_nm_film_percent": 35, "width_of_hyperbolic_range_eV": 0.32, "absorption_of_a_small_sphere_in_water_um2_per_um3": {"400 to 700 nm": 12, "700 to 1350 nm": 4.1}, "mean_interband_ε2_from_800_to_2500_nm": 3.3}, "ground_state": {"method": "r²SCAN", "program": "dft", "energy_above_hull_meV_per_atom": 0, "magnetic_order": "none"}, "notes_on_the_results": {"notes": ["The free electrons' plasma energy is 2.91 eV (3.5 across c and 0.8 along c). The plasmon is given for light polarised across c, where the crystal conducts best. With the transitions between bands, the lowest plasmon lies at 0.89 eV, where that polarisation's ε₁ rises through zero and ε₂, with the free electrons' part, is 3.7. With such a loss a zero counts only if its width is under a fifth of its energy, and this one's width is 0.15 eV, which depends on the assumed damping. By axis, the lowest plasmons are: 0.89 eV across c and none under 8 eV (a zero at 0.20 eV is too damped) along c.", "Up to 8 eV, the mean ε₂ of the transitions between bands has local peaks of 16 at 2.8 eV, 8.7 at 4.2 eV and 5.2 at 5.8 eV. For light polarised across c, the ε₂ of the transitions between bands is already over 1 at 0.3 eV, the lowest energy that is looked at, so no onset is given. It is over 1 at the plasmon, so no clear window, in which it would stay under 1, opens there.", "Between 0.5 and 5 eV, a small sphere of it in water absorbs with its most prominent peak at 0.83 eV, where its cross-section for each volume is 17 μm² per μm³ and ε is −3.5 + 3.6i for the polarisation that absorbs most. By 5 eV that cross-section has risen further, to 54. The sphere's plasmon needs ε₁ near −3.5 and a small ε₂.", "From 0.50 eV to 0.82 eV the crystal is hyperbolic: ε₁ is negative for one polarisation and positive for another, and in both larger in size than ε₂. The loss matters least at 0.56 eV, where ε is −27 + 12i across c and 4.4 + 1.7i along c. Its lower end is set by the positive ε₁, and just beyond it ε is 2.8 + 3.2i along c. Its upper end is set by the negative ε₁, and just beyond it ε is −3.5 + 3.6i across c."]}, "run_times": {"this_property": ["r²SCAN single point with independent-particle optics (5 atoms, 576 k-points, 70 bands, k·p interpolation between the k-points): 97 s on 4 vCPUs (Intel Xeon)."]}}